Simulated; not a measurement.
{"formula": "NiPt3", "space_group": "Cmmm", "property": "a calculation that gave no result", "of": {"calculation": "small strains"}, "method": {"name": "small strains, for the crystal as relaxed in r²SCAN", "program": "The DFT code for the ground state"}, "notes": ["The remaining notes are on the crystal's structure and ground state.", "r²SCAN can give a metal moments that are too large, or that the real one lacks, and can choose the wrong order."], "structure": {"cell": {"a": 5.435, "b": 7.715, "c": 2.751}, "sites": [["Ni", "2a", 0, 0, 0], ["Pt", "2b", 0.5, 0, 0], ["Pt", "4f", 0.25, 0.25, 0.5]], "relaxed_in": "r²SCAN", "starting_structure": "a calculated one from the Alexandria database"}, "ground_state": {"method": "r²SCAN", "program": "dft", "energy_above_hull_meV_per_atom": 10, "magnetic_order": "ferromagnetic"}, "notes_on_the_results": {"notes": ["A strained cell's electrons did not reach self-consistency.", "The remaining notes are on the crystal's structure and ground state.", "Another structure of this formula, one built by analogy with a form of CoPt₃, in space group R-3m, lies 7 meV per atom below the crystal."]}, "run_times": {"this_calculation": ["r²SCAN relaxation in a fixed cell for the elastic constants, 4 runs (4 atoms, 6,912 k-points, spin-polarised, 1 step): 1.9 to 3.5 min each on 16 vCPUs (AMD EPYC), summing to 11 min.", "r²SCAN relaxation in a fixed cell for the elastic constants, with its SCF unconverged, 4 runs (4 atoms, 6,912 k-points, spin-polarised): 5.9 to 13 min each on 16 vCPUs (AMD EPYC), summing to 38 min.", "Together these used 13 vCPU-hours."]}}